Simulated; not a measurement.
{"formula": "C10H22N2O4Zn", "space_group": "C2/c", "property": "relaxed structure and formation energy", "method": {"name": "r²SCAN+rVV10", "program": "dft", "known_error": "On molecular and organic crystals with hydrogen in our tests, none with a Hubbard U, it put 14 formation energies 0.1 eV per atom below their measured enthalpies, and made volumes 5% too small, on average. Its competing phases and elements may have used any of our builds. Put on one zero, their energies agreed within 0.13 meV per atom in nine of ten, but about one magnetic run in fifty ended in another state."}, "notes": ["The hull is built from a list of measured and predicted phases of these elements, in the same method. Most of those were relaxed by a learned potential and then loosely by DFT, which in a few left the potential's cell as it was.", "The formation energy leaves out zero-point energy, which matters with so much hydrogen.", "The cohesive energy is relative to free atoms, and not to free molecules.", "An organic compound can lie far above the hull and still keep, since its bonds change only over high barriers.", "The groups are judged by their atoms' distances, and leave out bonds to metals.", "A label such as H1 counts that element's sites, in the structure's order.", "The formation energy is relative to N₂ molecules, H₂ molecules, hcp Zn, graphite and O₂ molecules.", "Our list of phases has no other structure of this formula, so none was compared.", "In a crystal of molecules, the gap in r²SCAN+rVV10 was typically 35 to 45% narrower than by G₀W₀ in our tests."], "values": {"formation_energy_eV_per_atom": -0.385, "energy_above_hull_meV_per_atom": 107, "cohesive_energy_eV_per_atom": 4.26, "band_gap_eV": 5.43, "gap_is_direct": true, "least_direct_gap_eV": 5.43, "density_g_per_cm3": 1.58, "volume_Å3_per_atom": 8.09, "magnetic_order": "none", "covalent_groups_of_non_metals_per_formula_unit": {"C6H16N2": 1, "C2H3O2": 2}, "dimensions_of_bonding": 0, "is_polar": false, "nearest_neighbours_Å": {"H–C": 1.09, "C–O": 1.24, "N–C": 1.47, "Zn–O": 1.97}, "neighbours": {"N": "3 C (2 at 1.47 and 1 at 1.48 Å) and 1 Zn at 2.10 Å", "H1, H2, H3, H4, H5, H6, H7, H8, H9, H10 and H11": "1 C at 1.09 to 1.10 Å", "Zn": "4 O (2 at 1.97 and 2 at 2.56 Å) and 2 N at 2.10 Å", "C1": "2 H at 1.09 and 1.10 Å (107° apart), 1 N at 1.48 Å and 1 C at 1.52 Å (N–C–C 110°)", "C2": "2 O at 1.24 and 1.29 Å (122° apart) and 1 C at 1.51 Å", "C3 and C5": "3 H at 1.09 to 1.10 Å and 1 N at 1.47 Å", "C4": "3 H at 1.09 Å and 1 C at 1.51 Å", "O1": "1 C at 1.29 Å and 1 Zn at 1.97 Å (C–O–Zn 104°)", "O2": "1 C at 1.24 Å and 1 Zn at 2.56 Å (C–O–Zn 77°)"}, "shortest_distances_of_other_pairs_Å": {"Zn–C": 2.59}, "lowest_mixture_of_other_formulas": [{"formula": "NH3·H2O", "space_group": "Pbca", "share_of_atoms": 0.359, "formation_energy_eV_per_atom": -0.675}, {"formula": "CH4", "space_group": "I-43m", "share_of_atoms": 0.321, "formation_energy_eV_per_atom": -0.258, "structure_is_from": "the Materials Project"}, {"formula": "C", "share_of_atoms": 0.192}, {"formula": "H2O", "space_group": "R-3", "share_of_atoms": 0.077, "formation_energy_eV_per_atom": -1.067, "structure_is_from": "the Materials Project"}, {"formula": "ZnO", "space_group": "P6_3mc", "share_of_atoms": 0.051, "formation_energy_eV_per_atom": -1.665, "structure_is_from": "the Materials Project"}], "energy_above_that_mixture_meV_per_atom": 107}, "structure": {"cell": {"a": 14.805, "b": 7.161, "c": 11.991, "beta": 96.73}, "sites": [["N", "8f", 0.0908, 0.0364, 0.2175], ["H", "8f", -0.0032, 0.2063, 0.1215], ["H", "8f", 0.0751, 0.3329, 0.2148], ["H", "8f", 0.0757, 0.0119, 0.5439], ["H", "8f", 0.0849, 0.4233, 0.523], ["H", "8f", 0.1374, 0.0827, 0.3884], ["H", "8f", 0.1654, 0.1375, 0.6225], ["H", "8f", 0.17, 0.4092, 0.0538], ["H", "8f", 0.1787, 0.1046, 0.0955], ["H", "8f", 0.1913, 0.3995, 0.4663], ["H", "8f", 0.2036, 0.0734, 0.817], ["H", "8f", 0.2105, 0.1707, 0.2922], ["Zn", "4e", 0, 0.8224, 0.25], ["C", "8f", 0.0332, 0.2064, 0.2062], ["C", "8f", 0.1021, 0.3899, 0.8871], ["C", "8f", 0.1301, 0.0038, 0.6132], ["C", "8f", 0.1397, 0.5029, 0.9879], ["C", "8f", 0.165, 0.0563, 0.3096], ["O", "8f", 0.0343, 0.2826, 0.9004], ["O", "8f", 0.1347, 0.3999, 0.7962]], "relaxed_in": "r²SCAN+rVV10", "before_relaxation": {"source": "a measured one from the Crystallography Open Database", "space_group": "C2/c", "cell": {"a": 14.991, "b": 7.367, "c": 12.51, "beta": 97.02}, "sites": [["N", "8f", 0.0912, 0.0221, 0.2224], ["H", "8f", 0.002, 0.1901, 0.1354], ["H", "8f", 0.0723, 0.2959, 0.2201], ["H", "8f", 0.087, 0.0113, 0.561], ["H", "8f", 0.0908, 0.4394, 0.5154], ["H", "8f", 0.1348, 0.0719, 0.3781], ["H", "8f", 0.1633, 0.1304, 0.6288], ["H", "8f", 0.1686, 0.4117, 0.0371], ["H", "8f", 0.1775, 0.0832, 0.1149], ["H", "8f", 0.1799, 0.4221, 0.4575], ["H", "8f", 0.1959, 0.0707, 0.8235], ["H", "8f", 0.2025, 0.1411, 0.2972], ["Zn", "4e", 0, 0.8085, 0.25], ["C", "8f", 0.0341, 0.1863, 0.2094], ["C", "8f", 0.0931, 0.3818, 0.8893], ["C", "8f", 0.1333, 0.012, 0.6234], ["C", "8f", 0.1369, 0.4927, 0.9831], ["C", "8f", 0.1619, 0.0428, 0.3127], ["O", "8f", 0.0327, 0.2727, 0.9068], ["O", "8f", 0.1163, 0.4015, 0.798]]}}, "measured": ["Measured at 200 K: a = 14.991 Å, b = 7.367 Å, c = 12.510 Å and β = 97.02° (Brown et al., Chemical Communications, 2002; COD 7114380). The relaxed volume is 7.9% smaller. In the measured cell, the relaxed fractional coordinates put every atom within 0.30 Å of its measured place. One Zn atom's 4 nearest O in the measured crystal lie at a mean of 2.20 Å, and in the relaxed one the same atoms lie at a mean of 2.26 Å. Either the calculation or the measurement may be at fault, since published coordinates are often much less sure than the cell."], "notes_on_the_results": {"notes": ["DFT reaches this structure both by itself and after a learned potential has taken the relaxation's first steps. No distortion of lower symmetry was looked for, except any that an order of spins or orbitals brings, so the crystal may be unstable against one.", "Its volume ends 8% smaller than in the measured structure from which it began. The calculation leaves out thermal and zero-point expansion.", "The strongest bonds, judged by their lengths, form separate ZnC₁₀O₄N₂H₂₂ groups, and the shortest contact between those is H–H at 2.23 Å. Between atoms other than H it is C–O at 3.32 Å.", "No moments survive from a start with parallel spins.", "The band gap is direct, at a point near k = (0.6, 0.47, 0.27). The valence bands are as high at the zone-boundary point k = (0.5, 0.5, 0), to within 0.01 eV. The conduction bands are as low at a point near k = (0.1, 0.57, −0.07), to within 0.01 eV. Here k is in the reciprocal axes of the conventional cell."]}, "run_times": {"relaxation_and_ground_state": ["The learned potential PET-MAD, first guess at the structure, which DFT may not use (78 atoms): 45 s on 4 vCPUs (AMD EPYC).", "r²SCAN+rVV10 single point, 2 runs (78 atoms, 18 k-points, spin-polarised): 25 to 27 s each on 16 vCPUs (Intel Xeon).", "r²SCAN+rVV10 relaxation, 3 runs (78 atoms): from 21 s (18 k-points, 12 steps) to 46 s (72 k-points, 2 steps) on 16 vCPUs, summing to 90 s.", "r²SCAN+rVV10 single point with band energies, 2 runs (78 atoms, 16 k-points): 25 s (bands at 49 k-points) and 47 s (bands at 53 k-points) on 16 vCPUs (Intel Xeon).", "Together these used 60 vCPU-minutes."]}}